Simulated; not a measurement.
{"formula": "GaMo4S8", "space_group": "F-43m", "property": "relaxed structure and ground state", "method": {"name": "PBE+D3", "program": "dft", "in_general": "The crystal is relaxed with density functional theory in a plane-wave PAW code, using PBE+D3, with spin. That is PBE, a GGA functional, with the D3(BJ) correction for dispersion forces. DFT starts from a learned potential's guess (PET-MAD or PET-OMat) where that lies near the starting structure, and from the starting structure too where the guess goes far. A few collinear magnetic orders are tried wherever a moment survives, and the relaxation keeps the starting symmetry unless such an order lowers it. All this is at 0 K, for perfectly ordered crystals, without zero-point energy, spin–orbit coupling or a Hubbard U.", "caveats": ["The ground state's runs didn't search the filling of the open d or f shell, so a state of lower energy, perhaps with a gap, may have been missed."]}, "caution": "Some of these results are doubtful; see the notes after them.", "values": {"volume_Å3_per_atom": 17.44, "density_g_per_cm3": 5.2, "formation_energy_eV_per_atom": -0.845, "band_gap_eV": 0.0, "magnetic_order": "ferromagnetic", "net_spin_moment_μB_per_formula_unit": 1.0, "largest_atomic_spin_moment_μB": 0.15}, "structure": {"cell": {"a": 9.679}, "sites": [["Ga", "4a", 0, 0, 0], ["Mo", "16e", 0.3972, 0.3972, 0.3972], ["S", "16e", 0.1359, 0.1359, 0.1359], ["S", "16e", 0.6351, 0.6351, 0.6351]], "relaxed_in": "PBE+D3", "starting_structure": "a measured one from the Crystallography Open Database", "before_relaxation": {"space_group": "F-43m", "cell": {"a": 9.74}, "sites": [["Ga", "4a", 0, 0, 0], ["Mo", "16e", 0.3974, 0.3974, 0.3974], ["S", "16e", 0.135, 0.135, 0.135], ["S", "16e", 0.6343, 0.6343, 0.6343]]}}, "measured": ["Measured at an unlisted temperature: a = 9.740 Å (Journal of Solid State Chemistry, 1984; COD 1008242). The relaxed volume is 1.9% smaller. In the measured cell, the relaxed fractional coordinates put every atom within 0.02 Å of its measured place."], "notes_on_the_results": {"notes": ["Relaxed GaMo₄S₈: space group F-43m, 13 atoms in the primitive cell, 17.44 Å³ per atom, 5.20 g/cm³", "Neighbours: Ga has 4 S at 2.28 Å [GaS₄ tetrahedron]. Mo has 6 S (3 at 2.34 and 3 at 2.57 Å) and 3 Mo at 2.81 Å [MoS₆ octahedron, angles 75 to 104°]. S1 has 1 Ga at 2.28 Å and 3 Mo at 2.57 Å. S2 has 3 Mo at 2.34 Å.", "Formation energy: −0.845 eV per atom, from α-Ga (space group Cmce), bcc Mo (space group Im-3m) and orthorhombic S₈ (space group Fddd).", "Magnetism: ferromagnetic, with a net moment of 1.00 μB per formula unit (μ₀M = 0.051 T). The moments within atomic spheres, whose radii are about 0.4 of each atom's shortest bond and so grow with it, are Mo 0.15 μB. DFT often gives a metal weak moments that the real one lacks, so these may not be real.", "This is the lowest state found from 14 collinear starts. On the structure relaxed from parallel spins, rougher runs with fewer k-points give the states these energies in meV per Mo: parallel, 0; no moments, +5.9. With the full k-points, and relaxed only where that promised a gain, the best other state lies 5.8 meV per Mo higher.", "The Mo ions lie on a symmetry axis with their d level partly filled. Uniform strains that split it led to no clearly lower state, but no run started from a Jahn–Teller distortion that alternates from ion to ion. So PBE+D3 could have missed a gap that needs such a distortion, or an order of the orbitals or charges.", "Band gap (PBE+D3): none, so it is a metal. Its Fermi level lies about 0.1 eV below a gap of about 1.1 eV, with 1 hole between them for every 13 atoms. The density of states at the Fermi level, averaged over about 0.1 eV, is 0.75 per eV per atom. Its spin polarisation is 71%, in favour of the minority spin. It is a half-metal: the majority spin has a gap of 1.28 eV, with the Fermi level 0.08 eV above the gap's lower edge. But the average reaches an edge of that gap, so the polarisation isn't a half-metal's 100% in the other spin, and the crystal may only be near one."]}, "run_times": {"this_calculation": ["PBE+D3 single point, 16 runs (13 atoms): from 4 s (5×5×5 k-mesh, light settings) to 13 s (432 k-points, spin-polarised) on 4 vCPUs (AMD EPYC), summing to 2.2 min.", "PBE+D3 single point, 3 runs (26 atoms, 108 k-points, spin-polarised, light settings): 9 to 16 s each on 16 vCPUs (AMD EPYC), summing to 35 s.", "PBE+D3 relaxation, 4 runs (13 atoms, spin-polarised): from 9 s (400 k-points, 2 steps) to 17 s (200 k-points, 6 steps) on 16 vCPUs (AMD EPYC), summing to 46 s.", "PBE+D3 single point with band energies (13 atoms, 432 k-points, bands at 45 k-points, spin-polarised): 13 s on 16 vCPUs (AMD EPYC).", "PBE+D3 single point with band energies (13 atoms, 432 k-points, bands at 4 k-points, spin-polarised): 12 s on 4 vCPUs (AMD EPYC).", "s-dftd3, D3 dispersion energies at several volumes (13 atoms): 1 s on 4 vCPUs (AMD EPYC).", "Together these used 35 vCPU-minutes."]}}